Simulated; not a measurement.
{"formula": "Na2CrNpO6", "space_group": "P2_1/c", "property": "band gap", "method": {"name": "HSE06, without phonons or spin–orbit coupling", "program": "dft", "known_error": "We have no test on such magnets, and in our tests on four magnetic dioxides of actinides HSE06 missed the measured gap by 0.3 eV on average."}, "notes": ["The least direct gap is taken within one spin.", "HSE06's band edges were sought on its k-mesh, at points where the ground state's bands lie at or near their edges, and where its own levels pointed to a narrower gap. So a place that symmetry doesn't fix is usually taken from those bands, and is only rough.", "HSE06 can hold up moments and open a false gap in a compound that is really a metal, as many with one d electron or a mixed valence are.", "HSE06 with spin–orbit coupling isn't set up here for magnets.", "Spin–orbit coupling, which is left out, splits a partly filled f shell, and may change this gap markedly.", "Coordinates of k are in the reciprocal axes of the conventional cell.", "The remaining notes are on the crystal's structure and ground state.", "A partly filled 5f shell has several states in r²SCAN, and a calculation can end in one that is up to 0.1 eV per atom above the lowest, with another gap and another ranking of the magnetic orders.", "The ground state's moments on neptunium are the spins alone, without the orbital moments that spin–orbit coupling brings. The real moments on neptunium, and their order, may be quite different, or they may vanish.", "r²SCAN puts the filled 5f levels of neptunium too high and the empty ones too low, which can close a gap, and then makes its magnetic order unreliable.", "Without a U, r²SCAN can turn an insulating oxide or halide with moments into a metal.", "r²SCAN can give a metal moments that are too large, or that the real one lacks, and can choose the wrong order."], "structure": {"cell": {"a": 5.426, "b": 5.545, "c": 9.461, "beta": 125.04}, "sites": [["Na", "4e", 0.2445, 0.0339, 0.7515], ["Cr", "2a", 0, 0, 0], ["Np", "2d", 0.5, 0, 0.5], ["O", "4e", 0.1662, 0.213, 0.4595], ["O", "4e", 0.2403, 0.6974, 0.463], ["O", "4e", 0.3117, 0.0177, 0.2366]], "relaxed_in": "r²SCAN", "starting_structure": "a calculated one from the Alexandria database"}, "values": {"band_gap_eV": 1.77, "gap_type": "indirect", "valence_top_at": "zone-boundary point k = (0.5, 0.5, −0.5)", "conduction_bottom_at": "zone-boundary point k = (0.5, 0, −1)", "least_direct_gap_eV": 2.17, "least_direct_gap_at": "near k = (0.5, 0.25, −1)", "band_gap_with_spin_orbit_eV": null}, "ground_state": {"method": "r²SCAN", "program": "dft", "energy_above_hull_meV_per_atom": 87, "band_gap_eV": 0.0, "band_gap_with_spin_orbit_eV": 0.0, "magnetic_order": "ferromagnetic"}, "notes_on_the_results": {"notes": ["Both edges belong to the majority spin.", "The structure was relaxed as a metal's, since r²SCAN leaves it no gap.", "The remaining notes are on the crystal's structure and ground state.", "The gap depends on the magnetic order: on the k-points of the final runs in r²SCAN, an order with opposed spins at +9.6 meV per Cr or Np atom has a gap of about 0.5 eV, where the given order has none."]}, "run_times": {"this_property": ["HSE06 single point with band energies, 2 runs (20 atoms, 64 k-points, bands at 2 k-points, spin-polarised): 8.7 to 14 min each on 16 vCPUs (Intel Xeon).", "PBEsol+U single point, 2 runs (20 atoms, 12 k-points, spin-polarised): 19 to 27 s each on 4 vCPUs (Intel Xeon).", "PBEsol+U search for the lowest filling of the orbitals (20 atoms, 12 k-points, spin-polarised, light settings): 8.7 min on 4 vCPUs (Intel Xeon).", "Together these used 6.6 vCPU-hours."]}}